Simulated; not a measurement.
{"formula": "Cs2AgVS4", "space_group": "Fddd", "property": "an insulator's gap by GW with its levels iterated, and r²SCAN's screening held", "method": {"name": "evGW₀, starting from the crystal as relaxed in r²SCAN+rVV10", "program": "VASP 6.6.1; our DFT code", "as_run": ["evGW₀, by VASP on top of our DFT code's G₀W₀, on the structure that r²SCAN+rVV10 relaxed in our DFT code, without spin–orbit coupling or phonons. The levels in G are iterated, while the orbitals and the screening stay r²SCAN's."], "by_quantity": ["band gap, least direct gap: evGW₀"], "in_general": "The quasiparticle levels are put back into the Green's function until they reproduce themselves, while the orbitals and the screening stay r²SCAN's. That suits s and p semiconductors, and fails where r²SCAN's bands are poor. Spin–orbit coupling and phonons are left out. On nine simple solids it missed measured gaps, with phonons' effect removed, by 0.1 eV on average and 0.4 at worst. Our DFT code calculates the first step and VASP the further cycles. Our own scripts extrapolate the first step in plane waves and k-points, add the cycles' change, and interpolate onto denser bands."}, "notes": ["evGW₀, by VASP on top of our DFT code's G₀W₀, on the structure that r²SCAN+rVV10 relaxed in our DFT code, without spin–orbit coupling or phonons. The levels in G are iterated, while the orbitals and the screening stay r²SCAN's."], "structure": {"origin_choice": 2, "cell": {"a": 5.812, "b": 13.916, "c": 23.981}, "sites": [["Cs", "16g", 0.125, 0.125, 0.4448], ["Ag", "8a", 0.125, 0.125, 0.125], ["V", "8b", 0.125, 0.125, 0.625], ["S", "32h", 0.0799, 0.2823, 0.9283]], "relaxed_in": "r²SCAN+rVV10", "starting_structure": "a measured one from the Crystallography Open Database"}, "values": {"band_gap_by_evGW₀_in_eV": 3.34, "least_direct_gap_by_evGW₀_in_eV": 3.47}, "notes_on_the_results": {"notes": ["Band gap by evGW₀: 3.34 eV, indirect, from a point near k = (0.52, 0, 0.05) to Γ. The least direct gap is 3.47 eV, at a point near k = (0.48, 0.03, 0.02). Here k is in the reciprocal axes of the conventional cell.", "Between the two edge states r²SCAN gives a gap of 1.63 eV, one step of GW from it gives 2.89 and evGW₀ gives 3.34.", "One step keeps only the share Z of the correction, 0.75 at the top and 0.71 at the bottom, and iterating the levels restores part of the rest.", "Convergence: the first step is our DFT code's, extrapolated in its k-mesh and basis, with a remainder that is fitted to higher cutoffs in small cells. What the cycles add to it is VASP's, on 5 k-points with the screening cut off at 100 eV. The numerical error is about ±0.10 eV, its largest part from the first step's extrapolations."], "on_the_method": {"caveats": ["The numerical error is about ±0.10 eV, its largest part from the first step's extrapolations."], "uncertainty_of_the_calculation": {"band gap": "0.1 eV"}}}, "run_times": {"this_calculation": ["Our DFT code, G₀W₀@r²SCAN quasiparticle energies with their ground state, 3 runs (16 atoms): from 23 s (3 k-points, 1,175 bands, 100 eV screening cutoff) to 73 s (3 k-points, 1,259 bands, 105 eV screening cutoff) on 4 vCPUs (AMD EPYC), summing to 2.1 min.", "Our DFT code, G₀W₀@r²SCAN quasiparticle energies with their ground state, 2 runs (16 atoms): 22 s (15 k-points, 1,175 bands, 100 eV screening cutoff) and 60 s (3 k-points, 2,408 bands, 165 eV screening cutoff) on 16 vCPUs (AMD EPYC).", "Our DFT code, G₀W₀@r²SCAN quasiparticle energies with their ground state (16 atoms, 3 k-points, 4,690 bands, 260 eV screening cutoff): 94 s on 60 vCPUs (AMD EPYC).", "Our DFT code, r²SCAN+rVV10 single point with band energies (16 atoms, 20 k-points, bands at 4 k-points): 14 s on 4 vCPUs (AMD EPYC)."]}}